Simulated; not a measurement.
{"formula": "Zn2RuCl8", "space_group": "P-1", "property": "effective masses", "method": {"name": "r²SCAN+rVV10 without spin–orbit coupling or phonons, as the bare bands' conductivity masses, averaged over each edge's carriers at 300 K", "program": "The DFT code and BoltzTraP2 26.3.1"}, "notes": ["A carrier's mass is the harmonic mean over directions.", "The distance to the next band is the least at one k-point, among the states within 0.1 eV of the edge.", "The moments are held in their order, which a real crystal may have lost at 300 K. Another order, even of nearly the same energy, can halve or double a heavy mass.", "Values are capped at 50 mₑ. A heavier mass is only rough, and the interpolation's noise can make it far too light.", "The remaining notes are on the crystal's structure and ground state.", "Without a U, the gap in r²SCAN+rVV10 of a compound with moments on an open d shell can be several times too narrow.", "r²SCAN+rVV10 can choose the wrong magnetic order, or give one to a crystal that really has none."], "caution": "Some of these results are doubtful; see the notes after them.", "values": {"electron_mass_mₑ": 11, "electron_masses_by_direction_mₑ": {"at 4° from the normal to the bc plane": 5.5, "at 4° from [01−1]": 10, "at 2° from [011]": "over 50"}, "electron_mass_within_layers_mₑ": 7.1, "electron_density_of_states_mass_mₑ": 9.2, "effective_density_of_conduction_states_at_300_K_per_cm3": 7e+20, "distance_to_the_next_conduction_band_of_its_spin_eV": 0.17, "hole_mass_mₑ": 3.9, "hole_masses_by_direction_mₑ": {"at 17° from [1−11]": 1.6, "at 7° from [11−1]": 7.9, "at 2° from [011]": "over 50"}, "hole_mass_within_layers_mₑ": 2.6, "hole_density_of_states_mass_mₑ": 6.9, "effective_density_of_valence_states_at_300_K_per_cm3": 4.6e+20, "distance_to_the_next_valence_band_of_its_spin_eV": 0.38}, "structure": {"cell": {"a": 6.037, "b": 6.686, "c": 6.86, "alpha": 64.29, "beta": 89.49, "gamma": 89.7}, "sites": [["Zn", "2i", 0.4764, 0.7214, 0.288], ["Ru", "1a", 0, 0, 0], ["Cl", "2i", 0.1644, 0.6503, 0.1161], ["Cl", "2i", 0.1701, 0.1114, 0.6666], ["Cl", "2i", 0.3152, 0.105, 0.1294], ["Cl", "2i", 0.3527, 0.6175, 0.6389]], "relaxed_in": "r²SCAN+rVV10", "starting_structure": "a calculated one from the Alexandria database"}, "ground_state": {"method": "r²SCAN+rVV10", "program": "dft", "energy_above_hull_meV_per_atom": 23, "magnetic_order": "antiferromagnetic"}, "notes_on_the_results": {"notes": ["Electrons: 5.49 mₑ at 4° from the normal to the bc plane, 10.0 at 4° from [01−1] and 490 at 2° from [011], with a harmonic mean of 10.6. Within the layers the mass runs from 5.49 mₑ at 4° from the normal to the bc plane to 10.0 at 4° from [01−1], with a harmonic mean of 7.09. Their density-of-states mass, with all bands and valleys, is 9.22 mₑ. At the edge's own wavevector, the next band of its spin lies 0.39 eV higher. Among the states within 0.1 eV of the edge, that vertical distance falls to about 0.17 eV.", "Holes: 1.58 mₑ at 17° from [1−11], 7.90 at 7° from [11−1] and 180 at 2° from [011], with a harmonic mean of 3.92. Within the layers the mass runs from 1.58 mₑ at 17° from [1−11] to 7.90 at 7° from [11−1], with a harmonic mean of 2.64. Their density-of-states mass, with all bands and valleys, is 6.93 mₑ. At the edge's own wavevector, the next band of its spin lies 0.49 eV lower. Among the states within 0.1 eV of the edge, that vertical distance falls to about 0.38 eV.", "The gap of these bands, 0.52 eV, is well under HSE06's, 1.84, so their edges may be other states than the real ones, or have other shapes.", "The magnetic cell is twice as large as the crystal's primitive cell. That folds the bands, so the next band can be the same one, brought from another wavevector.", "The remaining notes are on the crystal's structure and ground state.", "The crystal's relaxation began in space group C2/m with 11 atoms in the primitive cell, and didn't keep that symmetry.", "The ground state leaves out spin–orbit coupling, which is strong on Ru, and can change or remove the moments, and with them the order and any gap."], "on_the_method": {"known_error": "We have no test on magnets or on bands as narrow as its electrons' and holes', whose masses depend strongly on the functional, and whose real carriers often hop as small polarons."}}, "run_times": {"this_property": ["r²SCAN+rVV10 single point with band energies, 6 runs (22 atoms, 120 k-points, spin-polarised): from 35 s (bands at 2 k-points) to 2.7 min (bands at 320 k-points) on 16 vCPUs (Intel Xeon), summing to 11 min.", "BoltzTraP2, band interpolation and Boltzmann transport (22 atoms, 8 bands, 585 irreducible k-points): 5 s on 4 vCPUs (Intel Xeon).", "Together these used 3.0 vCPU-hours."]}}